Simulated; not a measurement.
{"formula": "RaBOF3", "space_group": "P2_1/c", "property": "relaxed structure and formation energy", "method": {"name": "r²SCAN", "program": "dft", "known_error": "On oxides and halides in our tests, it missed measured formation enthalpies by 0.07 eV per atom and volumes by 1% on average."}, "notes": ["A learned potential took the relaxation's first steps, and DFT finished it. No distortion of lower symmetry was looked for, except any that an order of spins or orbitals brings, so the crystal may be unstable against one.", "The values with spin–orbit coupling rest on a further run, with no atom moved. All the others leave it out.", "The hull is built from a list of measured and predicted phases of these elements, in the same method. Most of those were relaxed by a learned potential and then loosely by DFT, which in a few left the potential's cell as it was.", "A label such as F1 counts that element's sites, in the structure's order.", "The formation energy is relative to bcc Ra, α-rhombohedral B, O₂ molecules and F₂ molecules.", "Our list of phases has no other structure of this formula, so none was compared.", "Nearly all the compounds of Ra from which the hull is built are copies of like elements' compounds, so a missing competing phase is likelier than usual.", "Radium has no stable isotope, so this crystal is radioactive.", "The gap of a halide in r²SCAN is typically 25 to 35% too narrow, by our tests."], "structure": {"cell": {"a": 4.712, "b": 15.592, "c": 4.508, "beta": 92.32}, "sites": [["Ra", "4e", 0.2367, 0.0952, 0.2574], ["B", "4e", 0.2843, 0.7115, 0.6942], ["O", "4e", 0.206, 0.7208, 0.3859], ["F", "4e", 0.1707, 0.6298, 0.786], ["F", "4e", 0.2598, 0.5032, 0.2585], ["F", "4e", 0.4064, 0.1986, 0.7705]], "relaxed_in": "r²SCAN", "before_relaxation": {"source": "a guess, made by putting other elements into another crystal's structure, with its cell estimated from like compounds, by learned potentials and a fit to DFT's volumes", "space_group": "P2_1/c", "cell": {"a": 4.783, "b": 15.635, "c": 4.568, "beta": 91.99}, "sites": [["Ra", "4e", 0.2292, 0.0962, 0.2587], ["B", "4e", 0.2912, 0.7117, 0.7019], ["O", "4e", 0.2058, 0.7253, 0.4039], ["F", "4e", 0.1951, 0.626, 0.7809], ["F", "4e", 0.265, 0.503, 0.2611], ["F", "4e", 0.4014, 0.2008, 0.7722]]}}, "values": {"formation_energy_eV_per_atom": -3.524, "energy_above_hull_meV_per_atom": 0, "cohesive_energy_eV_per_atom": 5.71, "band_gap_eV": 7.39, "gap_is_direct": false, "least_direct_gap_eV": 7.52, "density_g_per_cm3": 6.22, "volume_Å3_per_atom": 13.79, "magnetic_order": "none", "formation_energy_with_spin_orbit_eV_per_atom": -3.521, "band_gap_with_spin_orbit_eV": 7.4, "least_direct_gap_with_spin_orbit_eV": 7.51, "dimensions_of_bonding": 3, "is_polar": false, "nearest_neighbours_Å": {"B–O": 1.42, "B–F": 1.45, "Ra–F": 2.73}, "neighbours": {"Ra": "9 F at 2.73 to 3.31 Å and 2 O at 2.92 and 3.36 Å [2 more F at 3.44 to 3.53 Å]", "B": "2 O at 1.42 and 1.43 Å and 2 F at 1.45 and 1.47 Å", "O": "2 B at 1.42 and 1.43 Å (127° apart) and 2 Ra at 2.92 and 3.36 Å", "F1": "1 B at 1.45 Å and 2 Ra at 2.92 and 3.10 Å", "F2": "4 Ra (2 at 2.73, 1 at 2.74 and 1 at 2.78 Å)", "F3": "1 B at 1.47 Å and 3 Ra (1 at 2.86, 1 at 2.90 and 1 at 3.31 Å)"}, "shortest_distances_of_other_pairs_Å": {"Ra–B": 3.59}, "lowest_mixture_of_other_formulas": [{"formula": "RaF2", "space_group": "Fm-3m", "share_of_atoms": 0.365, "formation_energy_eV_per_atom": -4.072}, {"formula": "Ra(BF4)2", "space_group": "C2/m", "share_of_atoms": 0.353, "formation_energy_eV_per_atom": -3.49, "structure_is_by_analogy": true}, {"formula": "RaB8O13", "space_group": "P4_122", "share_of_atoms": 0.282, "formation_energy_eV_per_atom": -2.691, "structure_is_by_analogy": true}], "energy_above_that_mixture_meV_per_atom": -47}, "notes_on_the_results": {"notes": ["Through its 2 O and 9 F, Ra shares faces with 2 Ra, edges with 8 Ra and 3 B, and corners with 3 B. Through its 2 O and 2 F, B shares edges with 3 Ra, and corners with 3 Ra and 2 B (B–O–B 127°).", "The relaxed crystal is itself among the listed phases, one built by analogy with a form of BaBOF₃.", "No moments survive from a start with parallel spins.", "The band gap is indirect, from the zone-boundary point k = (0.5, 0, 0) to Γ. The least direct gap lies at Γ. Here k is in the reciprocal axes of the conventional cell."]}, "run_times": {"relaxation_and_ground_state": ["The learned potential PET-MAD, first guess at the structure, which DFT may not use (24 atoms): 12 s on 4 vCPUs (Intel Xeon).", "r²SCAN single point, 2 runs (24 atoms): 33 s (18 k-points) and 2.6 min (30 k-points, spin-polarised) on 4 vCPUs (Intel Xeon).", "r²SCAN single point (24 atoms, 112 k-points): 20 s on 16 vCPUs (Intel Xeon).", "r²SCAN relaxation (24 atoms, 30 k-points, 12 steps): 54 s on 16 vCPUs (AMD EPYC).", "r²SCAN single point with band energies, 2 runs (24 atoms, 30 k-points): 10 s (bands at 26 k-points) and 58 s (bands at 82 k-points) on 16 vCPUs.", "r²SCAN single point with band energies (24 atoms, 30 k-points, bands at 15 k-points): 2.1 min on 4 vCPUs (Intel Xeon).", "r²SCAN+SOC single point with band energies (24 atoms, 18 k-points, bands at 14 k-points): 2.7 min on 16 vCPUs (Intel Xeon).", "Together these used 1.7 vCPU-hours."]}}